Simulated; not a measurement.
{"formula": "C20H25NO5", "space_group": "P1", "property": "relaxed structure and formation energy", "method": {"name": "r²SCAN+rVV10", "program": "dft", "known_error": "On molecular and organic crystals with hydrogen in our tests, none with a Hubbard U, it put 14 formation energies 0.1 eV per atom below their measured enthalpies, and made volumes 5% too small, on average. Its competing phases and elements may have used any of our builds. Put on one zero, their energies agreed within 0.13 meV per atom in nine of ten, but about one magnetic run in fifty ended in another state."}, "notes": ["The hull is built from a list of measured and predicted phases of these elements, in the same method. Most of those were relaxed by a learned potential and then loosely by DFT, which in a few left the potential's cell as it was.", "The formation energy leaves out zero-point energy, which matters with so much hydrogen.", "The cohesive energy is relative to free atoms, and not to free molecules.", "An organic compound can lie far above the hull and still keep, since its bonds change only over high barriers.", "The groups are judged by their atoms' distances, and leave out bonds to metals.", "A label such as C1 counts that element's sites, in the structure's order.", "The formation energy is relative to graphite, H₂ molecules, O₂ molecules and N₂ molecules.", "Our list of phases has no other structure of this formula, so none was compared.", "In a crystal of molecules, the gap in r²SCAN+rVV10 was typically 35 to 45% narrower than by G₀W₀ in our tests."], "values": {"formation_energy_eV_per_atom": -0.186, "energy_above_hull_meV_per_atom": 233, "cohesive_energy_eV_per_atom": 4.73, "band_gap_eV": 3.95, "gap_is_direct": false, "least_direct_gap_eV": 3.98, "density_g_per_cm3": 1.42, "volume_Å3_per_atom": 8.22, "magnetic_order": "none", "covalent_groups_of_non_metals_per_formula_unit": {"C20H25NO5": 1}, "dimensions_of_bonding": 0, "is_polar": true, "nearest_neighbours_Å": {"C–H": 1.08, "C–O": 1.36, "C–C": 1.38, "C–N": 1.45}, "neighbours": {"C1": "3 H (2 at 1.09 and 1 at 1.10 Å) and 1 N at 1.45 Å", "C2": "2 H at 1.09 and 1.11 Å (106° apart), 1 N at 1.46 Å and 1 C at 1.52 Å (N–C–C 110°)", "C3, C11 and C16": "2 H at 1.09 to 1.10 Å (105 to 111° apart) and 2 C at 1.51 to 1.57 Å (C–C–C 82 to 115°)", "C4, C15 and C20": "3 H at 1.09 to 1.10 Å and 1 O at 1.42 to 1.43 Å", "C5": "4 C (1 at 1.49, 2 at 1.53 and 1 at 1.55 Å)", "C6": "1 H at 1.09 Å, 1 N at 1.47 Å and 2 C at 1.52 and 1.57 Å", "C7 and C10": "1 H at 1.09 Å, 1 O at 1.46 Å and 2 C at 1.52 to 1.57 Å", "C8": "1 O at 1.47 Å and 3 C (1 at 1.52 and 2 at 1.53 Å)", "C9": "2 O at 1.40 and 1.41 Å and 2 C at 1.54 and 1.57 Å", "C12 and C13": "3 C at 1.38 to 1.51 Å", "C14 and C18": "1 O at 1.36 to 1.37 Å and 2 C at 1.38 to 1.40 Å", "C17 and C19": "1 H at 1.08 to 1.09 Å and 2 C at 1.40 Å (C–C–C 121 to 122°)", "H1, H2, H3, H4, H5, H6, H7, H8, H9, H10, H11, H12, H13, H14, H15, H16, H17, H18, H19, H20, H21, H22, H23, H24 and H25": "1 C at 1.08 to 1.11 Å", "O1, O3, O4 and O5": "2 C at 1.36 to 1.46 Å (108 to 117° apart)", "O2": "2 C at 1.46 and 1.47 Å (87° apart)", "N": "3 C (1 at 1.45, 1 at 1.46 and 1 at 1.47 Å)"}, "lowest_mixture_of_other_formulas": [{"formula": "C", "share_of_atoms": 0.333}, {"formula": "CH4", "space_group": "I-43m", "share_of_atoms": 0.294, "formation_energy_eV_per_atom": -0.258, "structure_is_from": "the Materials Project"}, {"formula": "H2O", "space_group": "R-3", "share_of_atoms": 0.235, "formation_energy_eV_per_atom": -1.067, "structure_is_from": "the Materials Project"}, {"formula": "NH3·H2O", "space_group": "Pbca", "share_of_atoms": 0.137, "formation_energy_eV_per_atom": -0.675}], "energy_above_that_mixture_meV_per_atom": 233}, "structure": {"cell": {"a": 7.358, "b": 7.659, "c": 8.344, "alpha": 83.65, "beta": 70.01, "gamma": 71.46}, "sites": [["C", "1a", 0, 0, 0], ["C", "1a", 0.0025, 0.6872, 0.995], ["C", "1a", 0.0537, 0.5005, 0.0792], ["C", "1a", 0.205, 0.2848, 0.618], ["C", "1a", 0.2776, 0.4297, 0.0672], ["C", "1a", 0.2883, 0.7509, 0.0297], ["C", "1a", 0.3255, 0.2412, 0.1579], ["C", "1a", 0.3384, 0.5751, 0.1305], ["C", "1a", 0.3865, 0.2527, 0.3184], ["C", "1a", 0.4262, 0.4369, 0.3238], ["C", "1a", 0.4186, 0.7189, 0.8367], ["C", "1a", 0.4271, 0.3895, 0.8921], ["C", "1a", 0.4966, 0.5203, 0.7802], ["C", "1a", 0.5326, 0.2047, 0.8796], ["C", "1a", 0.5505, 0.9344, 0.3525], ["C", "1a", 0.5491, 0.4917, 0.1496], ["C", "1a", 0.6608, 0.4514, 0.6344], ["C", "1a", 0.6916, 0.1336, 0.7313], ["C", "1a", 0.75, 0.2618, 0.6075], ["C", "1a", 0.9439, 0.8791, 0.5696], ["H", "1a", 0.0182, 0.4003, 0.0204], ["H", "1a", 0.0731, 0.9278, 0.5561], ["H", "1a", 0.0539, 0.092, 0.0508], ["H", "1a", 0.0539, 1.0095, 0.8597], ["H", "1a", 0.0723, 0.6736, 0.855], ["H", "1a", 0.0755, 0.249, 0.7088], ["H", "1a", 0.1799, 0.4324, 0.6283], ["H", "1a", 0.1929, 0.1913, 0.2031], ["H", "1a", 0.3435, 0.2081, 0.6466], ["H", "1a", 0.3261, 0.8575, 0.0774], ["H", "1a", 0.3283, 0.8066, 0.7609], ["H", "1a", 0.4754, 0.9117, 0.4876], ["H", "1a", 0.4699, 0.4442, 0.4344], ["H", "1a", 0.4679, 0.904, 0.2777], ["H", "1a", 0.5488, 0.77, 0.8108], ["H", "1a", 0.6135, 0.5982, 0.16], ["H", "1a", 0.6616, 0.384, 0.0618], ["H", "1a", 0.7063, 0.8438, 0.313], ["H", "1a", 0.7263, 0.5449, 0.5423], ["H", "1a", 0.8763, 0.2143, 0.4926], ["H", "1a", 0.8348, 0.0472, 0.0435], ["H", "1a", 0.8393, 0.7444, 0.0189], ["H", "1a", 0.8974, 0.9187, 0.4562], ["H", "1a", 0.9628, 0.51, 0.2148], ["H", "1a", 0.9868, 0.7302, 0.5818], ["O", "1a", 0.2138, 0.2386, 0.4543], ["O", "1a", 0.2477, 0.587, 0.3165], ["O", "1a", 0.4793, 0.1101, 0.0289], ["O", "1a", 0.5643, 0.1175, 0.3242], ["O", "1a", 0.7805, 0.9489, 0.7216], ["N", "1a", 0.0684, 0.8148, 0.0627]], "relaxed_in": "r²SCAN+rVV10", "before_relaxation": {"source": "a measured one from the Crystallography Open Database", "space_group": "P1", "cell": {"a": 7.509, "b": 7.777, "c": 8.43, "alpha": 83.78, "beta": 68.99, "gamma": 71.51}, "sites": [["C", "1a", 0, 0, 0], ["C", "1a", 0.0004, 0.6901, 0.9961], ["C", "1a", 0.048, 0.5071, 0.0809], ["C", "1a", 0.191, 0.294, 0.6169], ["C", "1a", 0.2685, 0.436, 0.0674], ["C", "1a", 0.2839, 0.7519, 0.0268], ["C", "1a", 0.3133, 0.2504, 0.1583], ["C", "1a", 0.3297, 0.5791, 0.128], ["C", "1a", 0.3729, 0.2623, 0.3159], ["C", "1a", 0.4135, 0.4433, 0.3204], ["C", "1a", 0.4142, 0.7174, 0.834], ["C", "1a", 0.4181, 0.3928, 0.8919], ["C", "1a", 0.4891, 0.52, 0.7783], ["C", "1a", 0.5204, 0.2107, 0.8794], ["C", "1a", 0.5329, 0.9477, 0.3494], ["C", "1a", 0.5377, 0.4953, 0.1449], ["C", "1a", 0.6506, 0.4494, 0.6317], ["C", "1a", 0.6783, 0.1381, 0.7313], ["C", "1a", 0.7373, 0.2625, 0.6061], ["C", "1a", 0.9281, 0.8828, 0.5708], ["H", "1a", 0.0168, 0.4188, 0.0269], ["H", "1a", 0.0399, 0.928, 0.5595], ["H", "1a", 0.0479, 0.0813, 0.0444], ["H", "1a", 0.0545, 0.9993, 0.8755], ["H", "1a", 0.0697, 0.6766, 0.8716], ["H", "1a", 0.0817, 0.2589, 0.705], ["H", "1a", 0.1671, 0.4248, 0.6241], ["H", "1a", 0.1886, 0.2129, 0.1997], ["H", "1a", 0.3178, 0.2285, 0.6338], ["H", "1a", 0.3211, 0.8456, 0.0697], ["H", "1a", 0.3341, 0.7895, 0.765], ["H", "1a", 0.4548, 0.9344, 0.4688], ["H", "1a", 0.4617, 0.4538, 0.4141], ["H", "1a", 0.4666, 0.9239, 0.2766], ["H", "1a", 0.5311, 0.762, 0.8095], ["H", "1a", 0.6072, 0.5839, 0.1461], ["H", "1a", 0.6268, 0.3918, 0.0676], ["H", "1a", 0.6672, 0.8611, 0.322], ["H", "1a", 0.7024, 0.5299, 0.548], ["H", "1a", 0.839, 0.2186, 0.5008], ["H", "1a", 0.8536, 0.0424, 0.038], ["H", "1a", 0.8547, 0.7382, 0.0185], ["H", "1a", 0.8845, 0.9213, 0.4726], ["H", "1a", 0.9623, 0.5181, 0.2023], ["H", "1a", 0.9711, 0.7501, 0.576], ["O", "1a", 0.2003, 0.2498, 0.4532], ["O", "1a", 0.2386, 0.593, 0.3134], ["O", "1a", 0.4656, 0.1185, 0.0298], ["O", "1a", 0.5475, 0.1288, 0.3211], ["O", "1a", 0.7651, 0.9546, 0.7236], ["N", "1a", 0.0658, 0.8163, 0.0628]]}}, "measured": ["Measured at 103 K: a = 7.509 Å, b = 7.777 Å, c = 8.430 Å, α = 83.78°, β = 68.99° and γ = 71.51° (Deschamps et al., Acta Crystallographica E, 2004; COD 2203342). The relaxed volume is 3.9% smaller. In the measured cell, the relaxed fractional coordinates put every atom but H within 0.08 Å of its measured place, and every H within 0.21 Å. A measured place of H is often rough, above all where it was found with X-rays, which hardly see H and put it too near the atom that it is bonded to."], "notes_on_the_results": {"notes": ["DFT reaches this structure both by itself and after a learned potential has taken the relaxation's first steps. No distortion of lower symmetry was looked for, except any that an order of spins or orbitals brings, so the crystal may be unstable against one.", "The strongest bonds, judged by their lengths, form separate C₂₀H₂₅O₅N groups, and the shortest contact between those is H–H at 2.12 Å. Between atoms other than H it is C–O at 3.02 Å.", "No moments survive from a start with parallel spins.", "The band gap is indirect, from the zone-boundary point k = (0.5, 0.5, 0.5) to a point near k = (0.21, −0.08, 0.52). The least direct gap lies at the zone-boundary point k = (0.5, 0, 0.5). Here k is in the reciprocal axes of the conventional cell."]}, "run_times": {"relaxation_and_ground_state": ["The learned potential PET-MAD, first guess at the structure, which DFT may not use (51 atoms): 66 s on 4 vCPUs (AMD EPYC).", "r²SCAN+rVV10 single point, 2 runs (51 atoms, 3×3×3 k-mesh, spin-polarised): 19 to 24 s each on 16 vCPUs (AMD EPYC).", "r²SCAN+rVV10 relaxation, 4 runs (51 atoms): from 11 s (18 k-points, 4 steps) to 43 s (3×3×3 k-mesh, 12 steps) on 16 vCPUs (AMD EPYC), summing to 1.8 min.", "r²SCAN+rVV10 single point with band energies, 3 runs (51 atoms, 3×3×3 k-mesh): from 13 s (bands at 15 k-points) to 31 s (bands at 120 k-points) on 16 vCPUs (AMD EPYC), summing to 71 s.", "Together these used 64 vCPU-minutes."]}}